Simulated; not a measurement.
{"material": "amorphous SiO₂/largely crystalline HfO₂ with an oxide layer of Al", "family": "dipole layers between amorphous silica and largely crystalline hafnia", "design": {"dopant": "Al", "codopant": null, "share": 50}, "added_cations_1e14_per_cm2": {"Al": 7.26}, "method": "Learned potentials made this structure. NEP89 quenched the two films, and PET-MAD relaxed them, and then, with every mass set to 25 u, melted the middle of the stack at 5000 K, held it at 3200 K for 4.5 ps, cooled it to 1400 K in 9 ps and then to 100 K, and relaxed it. r²SCAN at 500 eV (PAW, Γ point, dipole correction) then relaxed it for up to 12 steps, towards 0.12 eV/Å. Atoms tagged 0 stayed where the potentials put them, and those tagged 2 moved as one body. The undoped stacks' and crystalline oxides' values were calculated beforehand in the DFT code, with the same PAW files. A threshold shift is the vacuum step of a blank, which is the same stack with a layer of HfO₂, less this stack's.", "check_against_measurements": "This method missed its check: for six elements, differences between mean shifts were 0.32 V off, where 0.25 was allowed and predicting no change gives 0.44. That supports a large change's direction, and not its size. The other quantities are unchecked. Measured with Al alone, in other stacks: +40 mV for each 10¹⁴/cm² (Suarez-Segovia et al., IEEE Electron Device Letters), and +0.12 V for 0.56 nm of its oxide (Zheng et al., IEEE Transactions on Electron Devices, 2022).", "limits": "There is no silicon channel, gate metal or fixed charge, and the layer was put at the interface by hand. The potentials have no explicit long-range electrostatics. PET-MAD's energies favour large dipoles more than r²SCAN's do, so it probably exaggerates differences between layers. The slab's free faces can set its gap. The melt's height is fixed by an assumed volume for each oxide, which the added thickness mostly repeats.", "note": "This is one small glass. Its step scatters from glass to glass by 0.6 to 1.2 V, depending on the layer, so only the mean of many is a prediction. A state's shares are as the DFT code divides it among the atoms, and another division would give other shares.", "zero_of_the_shifts": "The blank only adds HfO₂ to HfO₂, which should shift nothing, yet its vacuum step lies 0.26 ± 0.05 V from that of the stack with no layer, for an unknown cause. So the zero of these shifts is unsure by about that much, and those from the blank were mostly more negative than the measured ones.", "threshold_shift_of_all_cells_V": {"mean": 0.183, "standard_error": 0.08, "cells": 128, "mean_from_the_stack_with_no_layer": 0.448}, "r2SCAN": {"vacuum_step_hafnia_less_silica_eV": -1.771, "slab_gap_eV": 4.281, "highest_filled_state_shares": {"O": 0.95, "Si": 0.02, "Hf": 0.02, "Al": 0.01}, "lowest_empty_state_shares": {"O": 0.4, "Si": 0.0, "Hf": 0.6, "Al": 0.0}, "threshold_shift_V": 0.495, "largest_force_left_eV_per_angstrom": 0.083, "dopants": {"Al": {"effective_coordination_number": 4.22, "oxygen_bond_angstrom": 1.802, "share_of_its_oxygens_on_Si": 0.24, "share_of_its_oxygens_on_Hf": 0.68}}, "Si_O_Si_bridges": 45, "oxygens_on_one_Si": 6, "O_O_bonds": 0}, "structure_from_the_learned_potentials": {"cell_angstrom": [10.5, 10.5, 29.0], "elements": "O O O O O O Si O Si Si Si O O O O O Si Si Si O O O O O O Si Si Si O O O Si O O O O Si O O O O Si O O O O Si Si O O Si Si O O Si O O O O O Si Si Si Si O O O Si O O O Si O O Hf O O Hf Hf Hf O O O Hf O O O O Hf O O O Hf O O Hf O O O O Hf O Hf O O Hf O O O O O O Hf Hf Hf O Hf Hf O O O Hf Hf O Hf O O O Hf O Hf O O O O O O O O Hf Hf O O Hf Al O Al O O O O O O O O Al Al Al O Al Al O Al O", "tags": "01000110010010111010110110011101111010000110111101110000110000011010101022221112112112212212212122211122122221112211111112221112121121212122221111111111111111111111", "positions_angstrom": [[2.609, 7.785, 8.504], [6.635, 5.615, 11.864], [5.663, 5.964, 8.721], [4.306, 8.141, 6.555], [8.296, 1.01, 6.392], [7.887, 8.02, 12.218], [9.776, 0.456, 12.727], [8.242, 5.737, 7.716], [5.286, 4.387, 8.654], [9.42, 4.349, 11.948], [10.488, 8.053, 6.669], [6.395, 3.799, 7.645], [3.428, 3.207, 11.687], [2.153, 3.563, 5.935], [5.644, 3.833, 10.134], [1.375, 9.851, 9.439], [2.502, 4.553, 11.645], [8.825, 5.439, 6.229], [1.302, 8.248, 9.304], [3.838, 4.085, 7.992], [4.836, 1.165, 10.432], [3.127, 6.048, 11.915], [0.274, 1.742, 6.225], [8.049, 3.518, 11.559], [5.782, 9.365, 12.646], [6.728, 1.001, 6.722], [0.624, 3.317, 6.47], [4.316, 9.748, 13.062], [7.687, 7.112, 9.921], [10.226, 0.417, 11.165], [6.477, 1.127, 8.35], [5.779, 0.221, 9.496], [1.391, 4.261, 12.765], [6.905, 10.001, 10.444], [5.794, 2.887, 12.424], [6.797, 8.0, 7.739], [0.898, 3.481, 9.604], [1.538, 8.068, 6.151], [9.853, 0.628, 8.42], [2.889, 5.972, 6.48], [6.051, 10.086, 6.298], [2.253, 7.423, 12.146], [1.334, 1.914, 9.678], [4.785, 4.361, 5.575], [4.12, 0.914, 12.842], [2.009, 4.554, 10.093], [4.554, 2.082, 11.741], [0.398, 0.597, 9.69], [9.567, 6.902, 5.931], [10.269, 3.618, 10.746], [7.229, 9.476, 11.961], [7.87, 6.625, 11.428], [9.976, 4.324, 5.9], [4.895, 9.647, 8.62], [7.15, 6.618, 8.533], [6.222, 2.207, 5.738], [0.232, 10.028, 13.75], [1.358, 7.663, 10.803], [7.487, 4.775, 5.466], [0.604, 3.731, 8.024], [3.409, 4.463, 6.458], [5.507, 8.925, 7.301], [6.265, 3.812, 6.024], [6.54, 4.014, 11.507], [3.244, 8.745, 12.41], [0.049, 7.833, 8.321], [9.31, 4.71, 13.555], [2.859, 7.511, 6.92], [9.29, 5.888, 11.41], [9.984, 9.557, 6.32], [8.228, 10.465, 12.742], [9.77, 0.587, 6.813], [8.787, 3.526, 21.52], [1.794, 8.777, 21.527], [7.037, 10.19, 22.005], [3.537, 1.131, 23.534], [2.929, 0.773, 16.297], [3.2, 0.735, 18.267], [2.051, 3.549, 19.47], [5.289, 2.278, 23.108], [4.497, 9.692, 17.596], [9.324, 4.86, 17.599], [3.543, 8.822, 23.485], [10.364, 0.622, 18.115], [3.953, 2.52, 18.93], [1.79, 6.055, 21.717], [7.04, 6.381, 23.529], [10.49, 7.259, 19.14], [7.039, 4.94, 22.004], [1.79, 3.527, 21.522], [7.23, 5.525, 15.788], [5.292, 3.524, 21.521], [3.538, 10.19, 22.008], [8.018, 7.361, 17.842], [8.789, 8.775, 21.523], [6.07, 6.907, 16.79], [0.04, 6.381, 23.531], [5.288, 0.803, 21.719], [7.039, 1.132, 23.53], [9.114, 9.595, 17.549], [9.414, 5.291, 15.469], [0.088, 4.574, 19.809], [8.788, 2.278, 23.105], [3.54, 3.573, 23.479], [5.554, 7.131, 18.747], [1.791, 7.526, 23.109], [1.79, 0.805, 21.719], [0.038, 1.133, 23.532], [3.541, 6.379, 23.53], [1.468, 1.779, 18.764], [8.268, 3.138, 15.619], [3.552, 4.86, 19.949], [0.039, 10.192, 22.008], [3.54, 4.94, 22.003], [8.794, 8.521, 19.31], [2.664, 7.24, 18.372], [5.277, 4.159, 19.14], [2.772, 5.896, 16.583], [7.042, 4.825, 19.922], [0.729, 6.256, 16.407], [2.186, 1.86, 14.316], [5.29, 7.527, 23.105], [1.789, 2.278, 23.107], [0.038, 8.823, 23.483], [5.256, 8.894, 19.347], [3.474, 9.901, 19.906], [6.785, 3.156, 18.07], [8.789, 0.802, 21.717], [1.651, 8.47, 19.391], [5.288, 8.775, 21.52], [6.427, 3.61, 16.166], [7.062, 9.625, 19.767], [5.29, 6.052, 21.715], [9.164, 1.944, 18.867], [7.037, 8.824, 23.48], [2.944, 4.631, 15.138], [7.039, 3.574, 23.481], [4.958, 4.946, 17.261], [0.036, 3.574, 23.478], [0.039, 4.942, 22.004], [8.79, 7.527, 23.108], [8.79, 6.054, 21.717], [10.367, 9.862, 19.854], [8.657, 3.779, 19.18], [0.5, 8.339, 14.507], [10.486, 1.076, 16.082], [9.719, 2.378, 15.087], [1.8, 9.154, 15.463], [0.311, 3.727, 15.374], [1.803, 4.681, 17.93], [9.492, 7.676, 15.198], [4.217, 9.964, 14.67], [5.172, 2.352, 15.367], [1.618, 9.882, 18.011], [4.117, 7.407, 16.053], [3.548, 9.116, 16.112], [0.297, 5.722, 18.174], [1.756, 3.632, 14.36], [1.275, 7.282, 13.4], [8.426, 8.415, 16.394], [1.371, 0.422, 15.155], [9.845, 1.894, 13.425], [3.881, 1.356, 14.832], [6.777, 8.489, 15.894]]}, "structure_after_r2SCAN": {"cell_angstrom": [10.5, 10.5, 29.0], "elements": "O O O O O O Si O Si Si Si O O O O O Si Si Si O O O O O O Si Si Si O O O Si O O O O Si O O O O Si O O O O Si Si O O Si Si O O Si O O O O O Si Si Si Si O O O Si O O O Si O O Hf O O Hf Hf Hf O O O Hf O O O O Hf O O O Hf O O Hf O O O O Hf O Hf O O Hf O O O O O O Hf Hf Hf O Hf Hf O O O Hf Hf O Hf O O O Hf O Hf O O O O O O O O Hf Hf O O Hf Al O Al O O O O O O O O Al Al Al O Al Al O Al O", "tags": "01000110010010111010110110011101111010000110111101110000110000011010101022221112112112212212212122211122122221112211111112221112121121212122221111111111111111111111", "positions_angstrom": [[2.609, 7.785, 8.504], [6.553, 5.515, 11.876], [5.663, 5.964, 8.721], [4.306, 8.141, 6.555], [8.296, 1.01, 6.392], [7.751, 7.918, 12.246], [9.55, 0.301, 12.641], [8.242, 5.737, 7.716], [5.286, 4.387, 8.654], [9.286, 4.209, 11.852], [10.488, 8.053, 6.669], [6.395, 3.799, 7.645], [3.289, 3.055, 11.81], [2.153, 3.563, 5.935], [5.509, 3.8, 10.136], [1.342, 9.78, 9.548], [2.341, 4.375, 11.71], [8.825, 5.439, 6.229], [1.289, 8.188, 9.313], [3.838, 4.085, 7.992], [4.82, 1.13, 10.447], [2.964, 5.854, 12.033], [0.274, 1.742, 6.225], [7.916, 3.402, 11.402], [5.585, 9.206, 12.563], [6.728, 1.001, 6.722], [0.624, 3.317, 6.47], [4.112, 9.558, 12.986], [7.656, 7.068, 9.945], [10.036, 0.306, 11.103], [6.477, 1.127, 8.35], [5.765, 0.215, 9.487], [1.107, 4.04, 12.695], [6.836, 9.907, 10.42], [5.687, 2.804, 12.437], [6.797, 8.0, 7.739], [0.842, 3.395, 9.587], [1.538, 8.068, 6.151], [9.853, 0.628, 8.42], [2.889, 5.972, 6.48], [6.051, 10.086, 6.298], [2.069, 7.226, 12.126], [1.288, 1.835, 9.718], [4.785, 4.361, 5.575], [3.941, 0.729, 12.794], [1.958, 4.422, 10.136], [4.447, 1.962, 11.788], [0.343, 0.525, 9.708], [9.567, 6.902, 5.931], [10.122, 3.531, 10.618], [7.054, 9.346, 11.931], [7.786, 6.527, 11.44], [9.976, 4.324, 5.9], [4.895, 9.647, 8.62], [7.15, 6.618, 8.533], [6.222, 2.207, 5.738], [-0.078, 9.781, 13.632], [1.266, 7.455, 10.737], [7.487, 4.775, 5.466], [0.604, 3.731, 8.024], [3.409, 4.463, 6.458], [5.507, 8.925, 7.301], [6.265, 3.812, 6.024], [6.42, 3.922, 11.49], [3.054, 8.544, 12.343], [0.049, 7.833, 8.321], [9.058, 4.482, 13.467], [2.859, 7.511, 6.92], [9.203, 5.785, 11.42], [9.984, 9.557, 6.32], [7.983, 10.386, 12.721], [9.77, 0.587, 6.813], [8.216, 3.019, 21.384], [1.223, 8.27, 21.391], [6.466, 9.684, 21.87], [2.966, 0.624, 23.398], [2.517, 0.467, 16.198], [2.689, 0.313, 18.162], [1.508, 3.128, 19.332], [4.718, 1.771, 22.972], [4.018, 9.284, 17.483], [8.812, 4.448, 17.479], [2.972, 8.315, 23.35], [9.859, 0.214, 17.986], [3.438, 2.1, 18.766], [1.219, 5.548, 21.582], [6.469, 5.875, 23.394], [9.972, 6.838, 19.01], [6.468, 4.434, 21.868], [1.219, 3.02, 21.387], [6.796, 5.171, 15.596], [4.721, 3.017, 21.386], [2.967, 9.683, 21.873], [7.572, 6.971, 17.595], [8.218, 8.268, 21.388], [5.633, 6.532, 16.59], [-0.53, 5.874, 23.396], [4.717, 0.297, 21.584], [6.468, 0.625, 23.394], [8.576, 9.235, 17.401], [9.011, 4.98, 15.373], [-0.449, 4.13, 19.68], [8.217, 1.772, 22.969], [2.969, 3.066, 23.344], [5.136, 6.694, 18.562], [1.22, 7.019, 22.974], [1.218, 0.298, 21.583], [-0.532, 0.626, 23.396], [2.97, 5.873, 23.394], [0.962, 1.345, 18.662], [7.852, 2.763, 15.454], [3.027, 4.398, 19.821], [-0.532, 9.685, 21.872], [2.968, 4.434, 21.868], [8.257, 8.103, 19.133], [2.258, 6.866, 18.321], [4.742, 3.742, 18.946], [2.295, 5.552, 16.5], [6.486, 4.364, 19.798], [0.239, 5.911, 16.343], [1.811, 1.539, 14.196], [4.719, 7.02, 22.97], [1.218, 1.771, 22.972], [-0.533, 8.316, 23.347], [4.693, 8.397, 19.218], [2.91, 9.447, 19.78], [6.311, 2.764, 17.907], [8.218, 0.295, 21.582], [1.126, 8.062, 19.253], [4.716, 8.268, 21.385], [6.032, 3.263, 16.006], [6.496, 9.133, 19.627], [4.719, 5.546, 21.579], [8.656, 1.528, 18.735], [6.466, 8.317, 23.344], [2.51, 4.277, 15.088], [6.468, 3.068, 23.346], [4.497, 4.568, 17.099], [-0.535, 3.067, 23.343], [-0.532, 4.435, 21.869], [8.219, 7.02, 22.973], [8.219, 5.547, 21.582], [9.808, 9.424, 19.71], [8.108, 3.344, 19.038], [0.125, 8.082, 14.364], [10.082, 0.724, 15.978], [9.347, 2.061, 15.026], [1.429, 8.85, 15.345], [-0.08, 3.407, 15.335], [1.3, 4.32, 17.836], [9.114, 7.41, 15.034], [3.893, 9.702, 14.589], [4.771, 2.053, 15.216], [1.096, 9.47, 17.863], [3.657, 7.041, 15.906], [3.162, 8.758, 15.945], [-0.228, 5.296, 18.079], [1.338, 3.296, 14.27], [1.012, 7.073, 13.308], [7.964, 8.079, 16.189], [1.002, 0.116, 15.062], [9.657, 1.719, 13.355], [3.479, 1.062, 14.747], [6.315, 8.112, 15.673]]}, "run_times": ["melt and quench of 2 cells with the learned potential PET-MAD, 64 runs (164 atoms): 2,243 to 5,578 s each on 4 vCPUs (AMD EPYC, Intel Xeon).", "r²SCAN relaxation, 128 runs (164 atoms): 92 to 671 s each on 16 vCPUs (AMD EPYC, Intel Xeon).", "HSE06 single point, 4 runs (164 atoms): 344 to 856 s each on 16 vCPUs (AMD EPYC, Intel Xeon)."]}